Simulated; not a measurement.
{"formula": "PtBe", "space_group": "Pm-3m", "property": "Bader charges", "method": {"name": "r²SCAN, with Bader's analysis of the density", "program": "our DFT code", "known_error": "In our tests on over 100 crystals, our DFT code's and VASP's mean charges of an element differed by 0.01 e in the median, and by about 0.3 e at most, in perchlorates, where our DFT code's match a calculation with all the electrons."}, "notes": ["A Bader charge is not an oxidation state: in a salt it's usually smaller, and in an alloy it also counts how the atoms share the space.", "Our own script averages the atoms' charges, and gives any maximum of the density on a bond between two like atoms of a non-metal or metalloid to those atoms.", "Electrons between the atoms, as in an electride, count as an atom's unless the density has a maximum there.", "The values leave out spin–orbit coupling."], "values": {"mean_charges_e": {"Pt": -1.64, "Be": 1.64}, "mean_basin_volumes_Å3": {"Pt": 20.7, "Be": 1.9}}, "structure": {"cell": {"a": 2.83}, "sites": [["Pt", "1a", 0, 0, 0], ["Be", "1b", 0.5, 0.5, 0.5]], "relaxed_in": "r²SCAN", "starting_structure": "a calculated one, made by putting other elements into a structure from the Materials Project or the Crystallography Open Database and relaxing it with the learned potential PET-OMat"}, "ground_state": {"method": "r²SCAN", "program": "our DFT code", "energy_above_hull_meV_per_atom": 0, "magnetic_order": "none"}, "run_times": {"this_property": ["Our DFT code, r²SCAN single point with Bader charges (2 atoms, 9,826 k-points): 6 s on 4 vCPUs (Intel Xeon)."]}}